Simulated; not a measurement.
{"formula": "NpH2Br", "space_group": "R-3m", "property": "magnetic ordering temperature, exchange couplings and magnons", "method": {"name": "r²SCAN linear response, with a classical Monte Carlo", "program": "The DFT code and UppASD 6.0.2", "known_error": "Our tests had too few crystals with such spins to give its error."}, "notes": ["These values belong to the calculated collinear order, which may well not be the real one, and another order would have others.", "The spins are turned slightly, with all the electrons free to relax, and the energy is mapped on E = −Σ J e·e over pairs of unit vectors, so a positive J favours parallel spins.", "The response is on a k-mesh of 192 points, with 92 empty bands and a smearing of 0.05 eV.", "The Curie–Weiss temperature is much rougher than an ordering temperature, and can have the wrong sign where couplings compete.", "With the same couplings, quantum spins S would have mean-field and Curie–Weiss temperatures (S + 1)/S times as large as these classical ones.", "The remaining notes are on the crystal's structure and ground state.", "A partly filled 5f shell has several states in r²SCAN, and a calculation can end in one that is up to 0.1 eV per atom above the lowest, with another gap and another ranking of the magnetic orders.", "The ground state's moments on neptunium are the spins alone, without the orbital moments that spin–orbit coupling brings. The real moments on neptunium, and their order, may be quite different, or they may vanish.", "r²SCAN puts the filled 5f levels of neptunium too high and the empty ones too low, so the real gap may be much wider than r²SCAN's.", "With spin–orbit coupling a gap in r²SCAN+rVV10 is usually too narrow, so it needn't be nearer the real one than the gap without.", "r²SCAN+rVV10 can choose the wrong magnetic order, or give one to a crystal that really has none."], "caution": "Some of these results are doubtful; see the notes after them.", "values": {"neel_temperature_K": null}, "structure": {"cell": {"a": 3.871, "c": 31.203}, "sites": [["Np", "6c", 0, 0, 0.114], ["H", "6c", 0, 0, 0.1878], ["H", "6c", 0, 0, 0.4541], ["Br", "6c", 0, 0, 0.2833]], "relaxed_in": "r²SCAN+rVV10", "starting_structure": "a calculated one, made by putting other elements into a structure from the Materials Project or the Crystallography Open Database and relaxing it with the learned potential PET-OMat"}, "ground_state": {"method": "r²SCAN+rVV10", "program": "dft", "energy_above_hull_meV_per_atom": 4, "magnetic_order": "antiferromagnetic"}, "notes_on_the_results": {"notes": ["Because of the f moments of Np, none of the figures below is given as a value.", "In this calculation it is an insulator. Its spins are Np 3.98 μB, with what they induce around them. Spin–orbit coupling is left out, and the functional describes the f moments of Np badly, so what follows may be far from the truth.", "The chief couplings in meV, each with the first atom's number of such neighbours and how their spins lie: Np–Np +2.94 (2 at 3.87 Å, parallel), +1.96 (4 at 3.87 Å, parallel), +2.75 (1 at 3.97 Å, opposed), −2.36 (2 at 3.97 Å, opposed), −2.05 (1 at 5.55 Å, opposed), −0.17 (2 at 5.55 Å, opposed), −0.16 (2 at 6.76 Å, opposed), +0.04 (4 at 6.76 Å, opposed), +0.01 (6 at 8.10 Å, opposed).", "All of one atom's couplings add up to: Np +18.1 meV. In such a sum each counts as positive where it favours this order. The model fades them out between 7 and 14 Å, and each sum is of the faded ones, though the chief couplings are given whole. Pairs that the crystal's symmetry relates have different couplings in this order, which no Heisenberg model on a rigid lattice would give. One cause may be that the order strains the cell, so that the pairs' lengths differ from those listed by up to 0.03 Å. The couplings are therefore averaged, and then add up to: Np +18.1 meV. In the model, parallel spins lie 4.5 meV per spin above this order, with the structure held.", "Cooled in UppASD, the model ends in another collinear order, 0.09 meV per spin below this order. That gain is only 0.9% of the cooled state's energy. In that state the Np–Np pairs at 7.12 Å that are opposed in this order have a mean cosine of +1.00, and the Np–Np pairs at 8.10 Å that are opposed in this order have a mean cosine of +1.00. It differs only in how its layers are stacked, so it counts as the same. That is for the averaged couplings. With those that were calculated, a small turn lowers this order's energy.", "In a classical Monte Carlo (UppASD) it orders at 48 K, against 71 K in mean field. In one direction its order has next to no stiffness, since its layers or chains are hardly coupled or since couplings cancel, and a lone layer or chain of such spins never quite orders. So the Monte Carlo's figure is only an estimate: the temperature at which the order spreads across the finite sample that was simulated, or across one of its layers. Whether and where the real crystal orders would depend on its anisotropy and on quantum fluctuations, which are left out. The Curie–Weiss temperature is +35 K for these classical spins.", "Since this order isn't stable in the model, it has no magnons.", "In our tests this response put near neighbours' couplings up to about 4 meV too far in favour of the order that it started from. With couplings as weak as these, that can decide whether the order is stable, and raise its temperature and its magnons' energies and speeds.", "The remaining notes are on the crystal's structure and ground state.", "A distortion to a lower symmetry strains the crystal by up to 0.3% and shifts atoms by up to 0.06 Å, which is averaged out in the structure that is given."]}, "run_times": {"this_property": ["r²SCAN single point (8 atoms, 120 k-points, spin-polarised, light settings): 58 s on 4 vCPUs (Intel Xeon).", "r²SCAN single point with exchange couplings (8 atoms, 192 k-points, spin-polarised): 3.7 min on 16 vCPUs (Intel Xeon).", "UppASD, classical Heisenberg Monte Carlo temperature scan with the model's ground state (2 spins and 182 couplings per cell, supercells of some thousands of spins): 73 s on 16 vCPUs (Intel Xeon).", "Together these used 83 vCPU-minutes."]}}